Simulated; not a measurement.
{"step": "MoO(OH)* → MoO* + OH*", "face": "β-Mo₂N(001)", "about": "Part of a network of reactions for the thermal atomic layer deposition of Mo2N on itself. The slab was cut from the crystal at rev-vdW-DF2's lattice (a = 4.244, c = 7.987 Å), and is 10.3 Å thick, with its lowest 67% of atoms held and Mo and N outermost. In rev-vdW-DF2 it had the lowest surface energy of 12 endings with the film's own formula, of 8 low-index faces that aren't polar, each in its smallest cell. In rev-vdW-DF2's tests of this slab with Cl, CO and an adatom, a finer k-mesh than the energies' moved an energy of adsorption by up to 0.03 eV (1.3%), a wider cell (where the site was the same) by 0.01 eV (0.4%), and more held layers by 0.01 eV (0.6%), where the percentages are of those energies' mean size. In rev-vdW-DF2 3.5% of the bulk crystal's phonon modes are imaginary, down to 125i cm⁻¹, so it may distort, though this slab didn't. By that functional's static energies this ending would take up more N wherever the film is stable, so a lone fragment here binds to a face that would probably be partly covered. Vibrations are taken on a rigid slab, so by the reduced mass the stretch of a bond to one of its N, other than H's, can be a quarter or more too low. The film is taken to be this form of the crystal, though it may grow in another, or be amorphous.", "method": "Plane-wave PAW DFT in our DFT code. rev-vdW-DF2 made the structures and vibrations, from starts that learned potentials proposed, and r²SCAN+rVV10, optB88-vdW and RPBE are single points on those structures. optB88-vdW is close kin to rev-vdW-DF2, so their agreement shows little, and RPBE has no dispersion, so it binds large fragments too weakly. A star marks what is adsorbed. Each fragment is alone in its cell on a clean face, where a film that grows is crowded and rough. Energies are electronic, with no zero-point energy unless they say so. The slab is Mo72N36, with its lowest 72 atoms held, in a cell of 1.08 nm² by 25 Å, with a dipole correction. Its k-mesh is 2×2 shifted for structures and 3×3 shifted for energies, which are extrapolated from a Gaussian smearing of 0.2 eV. Each energy had a search for lower electronic states. rev-vdW-DF2's also tested for a magnet, and the other methods have spin only where it found one. Wavenumbers are with the slab held still, so by the reduced mass the stretch of a bond to one of its atoms is too low, by up to about half where that atom is much the lighter. Reactants and products are each at their lowest found, and apart, from runs that aren't among those timed here. Atoms count as bonded within 1.22 times the sum of their covalent radii plus 0.1 Å, and hollows of different stacking aren't told apart.", "search": "The learned potential PET-MAD began 18 scans and 40 guesses with the bonds half made, and refined the lowest, which it also tried at 24 other places. Another learned potential climbed from 32 copies of the lowest tops. DFT tried 3 of the lowest paths, and a lower one may exist. Moves between sites and conformers are taken to be faster than the step. One calculator jumped between all these structures, which is the likely cause of any warning on its trajectory's energy.", "known_errors": ["Against 15 barriers of small molecules on Ru, Rh, Ir and NiAl, derived from measurements (three are those of functionals that match molecular beams, one of them RPBE), the mean absolute error was 0.41 eV (46% of the mean size) in rev-vdW-DF2, 0.50 (55%) in r²SCAN+rVV10, 0.35 (39%) in optB88-vdW and 0.16 (18%) in RPBE. On average rev-vdW-DF2 put the 7 from the gas 0.56 eV (77%) too low, the 5 splittings on the surface 0.29 eV (31%) too low and the 3 recombinations 0.28 eV (22%) too high. In rev-vdW-DF2, 29 differences between them of over 0.2 eV (0.87 on average) were 58% off, and 86% had the right sign. So rev-vdW-DF2 missed our pass mark (0.2 eV and 25%, with differences under 50% off and 85% right in sign). RPBE met it. Trends between faces are barely tested. No measured case had a halogen, a precursor or a large ligand, or was on Mo or a silicide.", "In all 26 whole reactions that were checked against tabulated enthalpies (of metal halides, carbonyls and RuO₄), all four methods put the way from the gaseous precursor to the film too far uphill, by a mean 1.6 to 1.9 eV a molecule (47% to 57% of the mean size). Their spread doesn't show this error, and how it's shared among the steps is unknown.", "A random 162 steps were searched again on PET-MAD alone, about three times as hard and from another seed. In rev-vdW-DF2 its top was over 0.1 eV lower (about 14% of a typical barrier) in 24, and that much higher in 11. Only 10 of the lower ones were converged saddles that lead to the products, and those were at most 0.5 eV lower.", "As a test of the program alone, VASP made r²SCAN+rVV10 single points on the same structures for 1099 steps of smaller fragments without spin. Its barriers differed from our DFT code's by a mean 0.004 eV (0.6% of their mean size), and by at most 0.03."], "outcome": "The top is a saddle that was converged on DFT's forces, with a negative curvature along its mode. DFT relaxations from its two sides gave the structures before and after it. Those could stop at 0.05 eV/Å, so either may be a shelf and no true minimum.", "top_above_the_reactants_eV": {"rev-vdW-DF2": 1.45, "r²SCAN+rVV10": 1.56, "optB88-vdW": 1.42, "RPBE": 1.45, "range": "0.14 eV, 10% of their mean size (0.14 eV without RPBE)"}, "reaction_energy_eV": {"rev-vdW-DF2": 1.34, "r²SCAN+rVV10": 1.48, "optB88-vdW": 1.33, "RPBE": 1.39, "range": "0.15 eV, 11% of their mean size (0.15 eV without RPBE)", "signs": "agree"}, "rates": {"about": "By transition-state theory, at kT/h over the highest in free energy of the top and the two sides, with no tunnelling, diffusion or count of equivalent paths. Where two fragments meet, a constant is per site, and is to be multiplied by both coverages. The adsorbate's atoms vibrate harmonically on a rigid slab, with imaginary modes and those under 50 cm⁻¹ raised to that, which understates the entropy of what is loosely bound.", "°C": [200, 300, 400], "forward": {"rev-vdW-DF2_zero_point_change_to_the_top_eV": -0.01, "rev-vdW-DF2_prefactor_over_the_top_at_300_°C_per_s": "6.3e+12", "log10_rate_constant_per_s": {"rev-vdW-DF2": [-2.5, 0.2, 2.1], "r²SCAN+rVV10": [-3.7, -0.8, 1.2], "optB88-vdW": [-2.2, 0.5, 2.3], "RPBE": [-2.5, 0.2, 2.1], "range": [1.5, 1.3, 1.1], "range_without_RPBE": [1.5, 1.3, 1.1]}}, "backward": {"rev-vdW-DF2_zero_point_change_to_the_top_eV": -0.01, "rev-vdW-DF2_prefactor_over_the_top_at_300_°C_per_s": "4.7e+12", "log10_rate_constant_per_s": {"rev-vdW-DF2": [11.6, 11.8, 12.0], "r²SCAN+rVV10": [11.9, 12.0, 12.1], "optB88-vdW": [11.8, 12.0, 12.1], "RPBE": [12.1, 12.2, 12.3], "range": [0.5, 0.4, 0.3], "range_without_RPBE": [0.3, 0.2, 0.1]}}}, "in_rev-vdW-DF2": {"apart": {"MoO(OH)*": "Mo to 4 Mo; O to 1 Mo (×2)", "MoO*": "Mo to 4 Mo; O to 1 Mo", "OH*": "O to 2 Mo"}, "along_the_path": {"before": {"eV_against_the_top_on_the_structures_mesh": -1.45, "parting_Mo1–O2_Å": 2.02, "bonded": "Mo to 4 Mo; O to 1 Mo (×2)"}, "top": {"eV_against_the_top_on_the_structures_mesh": 0.0, "parting_Mo1–O2_Å": 3.11, "bonded": "Mo to 4 Mo; O to 2 Mo; O to 1 Mo"}, "after": {"eV_against_the_top_on_the_structures_mesh": -0.1, "parting_Mo1–O2_Å": 3.68, "bonded": "Mo to 4 Mo; O to 2 Mo; O to 1 Mo"}}, "at_the_top": {"bonds_to_the_slab_Å": {"Mo1–Mo(s)": [2.55, 2.69, 2.76, 2.81], "O2–Mo(s)": [2.13, 2.42], "O4–Mo(s)": [2.03]}, "own_bonds_Å": {"O2–H3": 0.98, "Mo1–O4": 1.81}, "bader_charge_e": -0.96, "bader_charges_e": {"Mo1": 0.59, "O2": -1.14, "H3": 0.51, "O4": -0.93}, "work_function_eV": {"clean": 4.15, "with_it": 4.07}, "d_band_centre_of_the_bonded_atoms_when_clean_eV": -0.31, "largest_move_of_a_slab_atom_Å": 0.25, "wavenumbers_cm-1": "158i 98 122 174 216 260 407 410 582 713 743 3580", "structure_Å": "Mo1 0.00 0.00 1.50; O2 2.56 1.77 1.46; H3 2.46 2.65 1.86; O4 -1.35 -1.17 1.77; Mo(s) -1.62 -1.43 -0.23; Mo(s) 1.44 1.56 -0.34; Mo(s) -1.45 1.49 -0.21; Mo(s) 1.26 -1.40 -0.22; Mo(s) 4.30 1.61 -0.22"}}, "run_times": ["a search for a fragment's poses with the learned potential PET-MAD (112 atoms): 1,250 s on 16 vCPUs (AMD EPYC).", "a search for a step's saddles with the learned potential PET-MAD (112 atoms): 1,900 s on 16 vCPUs (Intel Xeon).", "rev-vdW-DF2 search for a saddle and its ends in our DFT code, with the learned potential PET-MAD choosing the steps (112 atoms): 1,228 s on 16 vCPUs (AMD EPYC).", "rev-vdW-DF2 relaxation of a slab in our DFT code (108 atoms): 56 s on 16 vCPUs (AMD EPYC).", "rev-vdW-DF2 single point on a slab in our DFT code, with a search for lower electronic states, 3 runs (108 to 112 atoms): 35 to 654 s each on 16 vCPUs (AMD EPYC, Intel Xeon).", "r²SCAN+rVV10 single point on a slab in our DFT code, with a search for lower electronic states, 2 runs (108 to 112 atoms): 231 to 332 s each on 16 vCPUs (AMD EPYC, Intel Xeon).", "optB88-vdW single point on a slab in our DFT code, with a search for lower electronic states, 2 runs (108 to 112 atoms): 75 to 247 s each on 16 vCPUs (AMD EPYC, Intel Xeon).", "RPBE single point on a slab in our DFT code, with a search for lower electronic states, 2 runs (108 to 112 atoms): 55 to 180 s each on 16 vCPUs (AMD EPYC, Intel Xeon).", "searches for saddles and their ends with a learned potential, and not DFT (112 atoms): 36 s on one shared H100.", "rev-vdW-DF2 force constants of an adsorbate by finite differences in our DFT code (112 atoms): 602 s on 16 vCPUs (Intel Xeon)."]}